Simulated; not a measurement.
{"formula": "SrGaOsO6", "space_group": "P312", "property": "effective masses", "method": {"name": "r²SCAN without spin–orbit coupling or phonons, as the bare bands' conductivity masses, averaged over each edge's carriers at 300 K", "program": "The DFT code and BoltzTraP2 26.3.1"}, "notes": ["A carrier's mass is the harmonic mean over directions.", "The distance to the next band is the least at one k-point, among the states within 0.1 eV of the edge.", "The masses are averaged over magnetic domains.", "Spin–orbit coupling on its heavy atoms can change the masses markedly.", "The moments are held in their order, which a real crystal may have lost at 300 K. Another order, even of nearly the same energy, can halve or double a heavy mass.", "The remaining notes are on the crystal's structure and ground state.", "The ground state's two gaps alone don't show whether spin–orbit coupling has inverted the bands.", "The magnetic orders were compared without spin–orbit coupling, which is strong on Os, and can change which is lowest.", "r²SCAN can choose the wrong magnetic order, or give one to a crystal that really has none."], "caution": "Some of these results are doubtful; see the notes after them.", "values": {"electron_mass_mₑ": 3.0, "electron_masses_by_direction_mₑ": {"in the ab plane": 2.1, "along c": 17}, "electron_density_of_states_mass_mₑ": 4.8, "effective_density_of_conduction_states_at_300_K_per_cm3": 2.6e+20, "distance_to_the_next_conduction_band_of_its_spin_eV": 0.14, "hole_mass_mₑ": 2.3, "hole_masses_by_direction_mₑ": {"in the ab plane": 2.0, "along c": 3.3}, "hole_density_of_states_mass_mₑ": 2.1, "effective_density_of_valence_states_at_300_K_per_cm3": 7.5e+19, "distance_to_the_next_valence_band_of_its_spin_eV": 1.53}, "structure": {"cell": {"a": 5.162, "c": 5.289}, "sites": [["Sr", "1a", 0, 0, 0], ["Ga", "1d", "1/3", "2/3", 0.5], ["Os", "1f", "2/3", "1/3", 0.5], ["O", "6l", 0.3956, 0.0123, 0.7029]], "relaxed_in": "r²SCAN", "starting_structure": "a calculated one from the Alexandria database"}, "ground_state": {"method": "r²SCAN", "program": "dft", "energy_above_hull_meV_per_atom": 36, "magnetic_order": "antiferromagnetic"}, "notes_on_the_results": {"notes": ["The gap of these bands, 0.22 eV, is well under HSE06's, 1.35, but HSE06 can overstate the gaps of such compounds, so either may be the nearer.", "The real crystal may be a metal, without these band edges.", "The magnetic cell is twice as large as the crystal's primitive cell. That folds the bands, so the next band can be the same one, brought from another wavevector.", "The remaining notes are on the crystal's structure and ground state.", "Without a U, the gap in r²SCAN of a compound with moments on an open d shell can be several times too narrow."], "on_the_method": {"known_error": "We have no test on magnets or on bands as narrow as its electrons', whose masses depend strongly on the functional, and whose real carriers often hop as small polarons."}}, "run_times": {"this_property": ["r²SCAN single point with band energies, 5 runs (18 atoms, 500 k-points, spin-polarised): from 52 s (bands at 12 k-points) to 2.4 min (bands at 320 k-points) on 16 vCPUs (Intel Xeon), summing to 9.6 min.", "BoltzTraP2, band interpolation and Boltzmann transport (18 atoms, 10 bands, 347 irreducible k-points): 11 s on 4 vCPUs (AMD EPYC).", "Together these used 2.6 vCPU-hours."]}}